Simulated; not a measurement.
{"material": "amorphous Hf₄₇Ta₃₃Si₂₀ oxide", "family": "amorphous high-κ oxides", "design": {"base": "Hf", "second": "Ta", "second_percent": 33, "third": "Si", "third_percent": 20, "fourth": null, "fourth_percent": 0, "nitrogen": 0}, "nominal_atomic_percent": {"Hf": 14.85, "O": 68.4, "Si": 6.32, "Ta": 10.43}, "method": "One cell of this glass, which learned potentials quenched from the melt and DFT then relaxed. One cell's values scatter about the glass's. Springs kept the hot anions from pairing. So fast a quench leaves more disorder than a real glass has, and the composition may really crystallise or unmix. VASP then calculated the cells in r²SCAN+rVV10 at one k-point, without spin. A cell counts as relaxed if no force is over 0.15 eV/Å. A learned potential proposes how the ions follow a strain or a field, and directions in which it slides are pinned. That can leave one cell's modulus a fifth too high. The moduli are Voigt's averages, an upper bound. Neighbours are counted within 1.32 times the cation's usual distance to its three nearest anions, and their means are over the cations. The mean bond length averages each kind of bond's median. The formation energy is from the elements' crystals and molecules, whose runs had their own cutoff and k-meshes, with no correction. The electrons' responses are plain r²SCAN's. The spectrum is of independent electrons on a finer mesh, with the empty bands raised by HSE06's shift. Tauc's line is fitted where α is 30,000 to 200,000 per cm, and no gap is given where it ends well below the cells' lowest transitions. The index is at 633 nm, from ε∞ in a finite field, with that spectrum's dispersion.", "check_against_measurements": {"summary": "Against measurements on dense films and bulk glasses of oxides and oxynitrides, this method's mean error, and its root-mean-square error in a change, were: density 1% low and 5% (45 cases); Young's modulus 18% low and 21% (29 cases); index 1% high and 3% (34 cases); dielectric constant κ 3% low and 37% (76 cases); Tauc gap 13% low and 23% (31 cases, and 1 with no value). Over amorphous materials of all sorts, they were 1% high and 2% for 50 bond lengths, and 1% high and 13% for 53 coordination numbers. No formation energy or thermal conductivity was compared.", "properties": {"density": {"bar": "met", "least_change_taken_as_resolved": "12%"}, "Young's modulus": {"bar": "missed, with an error in a change of 21% (23% among films), against a bar of 11% and 64% for predicting no change", "least_change_taken_as_resolved": "26%"}, "refractive index": {"bar": "missed, with an error in a change of 4.1% among films, against a bar of 3.5% and 19% for predicting no change", "least_change_taken_as_resolved": "7%"}, "dielectric constant κ": {"bar": "missed, with an error in a change of 37% (45% among films), against a bar of 15% and 90% for predicting no change", "least_change_taken_as_resolved": "57%"}, "Tauc gap": {"bar": "missed, with an error in a change of 23%, against a bar of 9% and 39% for predicting no change", "least_change_taken_as_resolved": "26%"}, "mean bond length": {"bar": "missed, with an error in a change of 2.7% among films, against a bar of 2% and 22% for predicting no change", "least_change_taken_as_resolved": "4%"}, "mean coordination number": {"bar": "missed, with an error in a change of 13% (15% among films), against a bar of 10% and 69% for predicting no change", "least_change_taken_as_resolved": "17%"}}}, "atoms_in_the_cell": {"Hf": 15, "O": 67, "Si": 6, "Ta": 10}, "density_g_per_cm3": 7.179, "youngs_modulus_gpa": 114.847, "mean_coordination": 5.742, "mean_bond_length_angstrom": 1.997, "formation_energy_ev_per_atom": -3.307, "static_dielectric_constant": 13.806, "refractive_index": 1.953, "tauc_gap_ev": 5.01, "bulk_modulus_gpa": 87.808, "shear_modulus_gpa": 44.792, "electronic_dielectric_constant": 3.695, "hse06_gap_between_levels_at_gamma_ev": 4.858, "failures": [], "structure_from_the_learned_potential": {"cubic_cell_side_angstrom": 11.012, "positions_angstrom": {"Hf": [[6.488, 6.187, 9.813], [5.636, 2.999, 10.564], [9.038, 3.243, 9.303], [8.831, 7.452, 4.309], [3.324, 0.349, 9.883], [0.956, 8.844, 9.041], [3.526, 9.625, 6.568], [0.518, 1.004, 8.419], [2.05, 3.966, 4.151], [5.29, 10.285, 1.835], [5.861, 7.93, 5.14], [5.379, 6.288, 2.407], [8.56, 5.131, 1.156], [9.001, 4.095, 4.3], [3.33, 5.523, 9.872]], "O": [[1.19, 10.777, 9.791], [9.788, 0.479, 1.941], [3.46, 0.541, 6.01], [9.252, 2.271, 5.556], [5.501, 9.767, 3.75], [2.659, 1.321, 0.461], [6.262, 2.478, 1.398], [10.594, 10.721, 4.425], [7.095, 5.503, 7.898], [7.48, 4.175, 10.337], [3.774, 6.139, 0.977], [4.194, 7.653, 6.486], [2.393, 8.257, 2.051], [2.515, 1.698, 8.397], [10.372, 7.138, 8.599], [4.422, 0.949, 2.428], [9.441, 5.637, 5.582], [0.194, 10.147, 7.421], [7.033, 10.926, 1.265], [6.872, 7.058, 3.567], [3.941, 9.927, 0.206], [2.211, 9.123, 5.028], [4.785, 7.179, 9.917], [5.18, 4.655, 9.363], [0.307, 7.666, 4.292], [0.115, 2.699, 9.557], [1.717, 5.643, 2.98], [4.89, 2.884, 7.246], [6.733, 6.0, 0.837], [3.081, 5.674, 7.927], [3.889, 3.013, 4.765], [7.419, 7.048, 6.094], [4.203, 7.209, 3.849], [9.298, 6.717, 0.226], [9.96, 4.227, 10.99], [2.213, 7.653, 10.155], [8.461, 1.802, 10.765], [1.647, 1.816, 3.883], [0.848, 1.361, 6.428], [1.426, 7.972, 7.173], [1.133, 3.324, 1.001], [9.338, 8.901, 2.968], [6.092, 1.559, 4.403], [5.082, 1.322, 9.802], [7.662, 9.156, 4.929], [4.929, 5.371, 6.044], [8.139, 0.307, 3.66], [2.46, 5.949, 5.293], [7.56, 2.855, 7.723], [10.297, 8.969, 10.204], [3.072, 9.822, 8.454], [3.679, 3.614, 10.966], [9.482, 4.778, 8.112], [9.062, 5.728, 3.021], [5.566, 4.406, 2.994], [7.204, 3.993, 5.3], [5.504, 9.753, 6.226], [3.2, 3.288, 2.447], [8.586, 3.224, 2.402], [9.533, 1.492, 8.082], [1.974, 3.582, 6.166], [7.568, 0.466, 6.566], [1.414, 4.999, 10.045], [5.219, 8.239, 1.498], [10.957, 3.531, 4.223], [9.735, 8.041, 6.217], [8.016, 7.474, 9.131]], "Si": [[8.447, 1.739, 6.893], [9.487, 7.618, 9.922], [9.47, 10.465, 3.182], [2.668, 2.809, 0.999], [3.544, 6.146, 6.49], [0.494, 3.876, 10.649]], "Ta": [[3.521, 8.02, 0.521], [3.214, 2.271, 6.632], [2.14, 7.28, 3.703], [4.998, 2.575, 3.232], [0.122, 1.581, 4.79], [0.431, 8.872, 5.924], [8.926, 6.413, 7.306], [8.124, 1.456, 1.495], [6.716, 10.802, 4.974], [6.209, 4.208, 6.813]]}}, "structure_relaxed_by_dft": {"cubic_cell_side_angstrom": 10.983, "positions_angstrom": {"Hf": [[6.502, 6.189, 9.784], [5.65, 2.995, 10.521], [9.041, 3.243, 9.278], [8.788, 7.421, 4.288], [3.329, 0.36, 9.85], [0.961, 8.839, 9.0], [3.47, 9.569, 6.55], [0.532, 1.017, 8.396], [2.021, 3.967, 4.139], [5.294, 10.247, 1.832], [5.831, 7.899, 5.129], [5.352, 6.268, 2.388], [8.521, 5.109, 1.153], [8.963, 4.084, 4.302], [3.333, 5.501, 9.855]], "O": [[1.198, 10.757, 9.768], [9.809, 0.512, 2.007], [3.396, 0.509, 5.982], [9.209, 2.262, 5.557], [5.495, 9.726, 3.746], [2.656, 1.308, 0.465], [6.266, 2.467, 1.394], [10.566, 10.625, 4.463], [7.107, 5.491, 7.892], [7.476, 4.179, 10.305], [3.762, 6.119, 0.963], [4.166, 7.621, 6.458], [2.384, 8.233, 2.018], [2.516, 1.697, 8.379], [10.358, 7.143, 8.569], [4.43, 0.948, 2.407], [9.425, 5.637, 5.541], [0.199, 10.144, 7.395], [7.045, 10.874, 1.264], [6.837, 7.038, 3.554], [3.963, 9.912, 0.203], [2.199, 9.073, 4.951], [4.784, 7.163, 9.895], [5.19, 4.648, 9.306], [0.276, 7.649, 4.267], [0.138, 2.707, 9.539], [1.693, 5.618, 2.943], [4.865, 2.845, 7.246], [6.689, 5.954, 0.834], [3.038, 5.66, 7.914], [3.871, 2.996, 4.759], [7.397, 7.018, 6.075], [4.176, 7.183, 3.826], [9.203, 6.699, 0.184], [9.937, 4.228, 10.972], [2.217, 7.637, 10.103], [8.455, 1.804, 10.738], [1.638, 1.808, 3.863], [0.824, 1.399, 6.392], [1.479, 8.028, 7.122], [1.139, 3.305, 1.026], [9.293, 8.862, 2.934], [6.08, 1.543, 4.422], [5.097, 1.313, 9.777], [7.647, 9.116, 4.926], [4.892, 5.336, 6.047], [8.115, 0.299, 3.679], [2.43, 5.937, 5.26], [7.528, 2.836, 7.734], [10.269, 8.977, 10.18], [3.079, 9.801, 8.448], [3.699, 3.6, 10.945], [9.484, 4.763, 8.068], [9.009, 5.707, 3.01], [5.584, 4.391, 2.993], [7.172, 3.97, 5.313], [5.459, 9.715, 6.224], [3.214, 3.29, 2.45], [8.564, 3.206, 2.412], [9.522, 1.504, 8.075], [1.96, 3.598, 6.152], [7.566, 0.423, 6.588], [1.421, 5.004, 10.059], [5.221, 8.209, 1.49], [10.915, 3.517, 4.21], [9.715, 8.033, 6.206], [7.992, 7.499, 9.062]], "Si": [[8.416, 1.72, 6.9], [9.448, 7.637, 9.882], [9.441, 10.418, 3.195], [2.677, 2.794, 1.008], [3.502, 6.119, 6.473], [0.5, 3.872, 10.65]], "Ta": [[3.524, 8.016, 0.488], [3.187, 2.259, 6.589], [2.121, 7.266, 3.67], [5.0, 2.565, 3.232], [0.094, 1.562, 4.744], [0.41, 8.89, 5.858], [8.917, 6.405, 7.281], [8.116, 1.448, 1.5], [6.688, 10.756, 4.998], [6.181, 4.19, 6.835]]}}, "run_times": ["melt and quench on the learned potential PET-MAD-S 1.6 (with VASP's single points, to correct its pressure), 6 runs (98 to 102 atoms): 5,703 to 10,495 s each on 4 vCPUs (AMD EPYC).", "r²SCAN+rVV10 relaxation in VASP, 6 runs (98 to 102 atoms): 268 to 1,080 s each on 16 vCPUs (AMD EPYC, Intel Xeon).", "r²SCAN response to a field in VASP, 4 runs (98 atoms): 1,268 to 2,433 s each on 16 vCPUs (AMD EPYC, Intel Xeon).", "r²SCAN+rVV10 force constants in VASP, 4 runs (98 atoms): 414 to 1,571 s each on 16 vCPUs (AMD EPYC, Intel Xeon).", "r²SCAN+rVV10 elastic constants in VASP, 6 runs (98 to 102 atoms): 882 to 2,108 s each on 16 vCPUs (AMD EPYC, Intel Xeon).", "HSE06 levels in VASP, 4 runs (98 atoms): 120 to 256 s each on 16 vCPUs (AMD EPYC, Intel Xeon).", "r²SCAN optical spectrum in VASP, 4 runs (98 atoms): 551 to 835 s each on 16 vCPUs (AMD EPYC)."]}